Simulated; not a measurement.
{"formula": "MgPt6Sb", "space_group": "Fm-3m", "property": "orbital make-up of the electronic states", "method": {"name": "r²SCAN, with Löwdin's projections of the states", "program": "our DFT code", "known_error": "In our tests on 61 crystals, our DFT code and VASP agreed within 0.05 eV on a centre and 1 point on a share nine times in ten, but another choice of orbitals often changes a share by 10 to 60% of itself, and typically moves a centre by 0.1 eV, or by 0.3 for an early metal's d and 0.7 for a metal's p."}, "notes": ["Our DFT code projects the states on free atoms' orbitals, made orthogonal by Löwdin's method, and our own script averages over energy, so counts and shares are approximate.", "A shell's centre is the mean energy of the middle 80% of its filled states, over all its element's atoms, and its marks are the means around their 10% and 90% points. Its count includes its share of the bonds, so a formally empty shell has one too.", "Energies are from the Fermi level, and states are counted down to −12 eV, or −17 for Sb 5s and Sb 5p. A shell may have gaps between its marks, so its centre is a mean and needn't be a level. Weight in a distant band can pull a mark far out, and the centre too.", "Densities of states are of both spins, and are converged to about 5%, except beside narrow peaks and in dips. Those at the Fermi level are averaged over about 0.1 eV, so beside a steep edge they take in its tail.", "The rest of the states lies in shells that aren't named, such as most elements' outer s, or in no orbital, as between the atoms. Most metals' empty p shells aren't projected on, so their neighbours' counts and shares take in part of that weight.", "These states are calculated without spin–orbit coupling, which would split Pt 5d and Sb 5p."], "caution": "The crystal's structure or ground state is in some doubt; see the notes after the results.", "values": {"filled_shells": {"Pt 5d": {"electrons_per_atom": 9.1, "centre_eV": -3.45, "lower_mark_eV": -5.9, "upper_mark_eV": -1.2}, "Sb 5s": {"electrons_per_atom": 1.6, "centre_eV": -10.6, "lower_mark_eV": -12.5, "upper_mark_eV": -1.9}, "Sb 5p": {"electrons_per_atom": 2.9, "centre_eV": -6.34, "lower_mark_eV": -8.2, "upper_mark_eV": -3.6}}, "states_at_the_fermi_level_per_eV_per_atom": 0.62, "mean_states_per_eV_per_atom_in_ranges_from_the_fermi_level": {"−1.5 to 0 eV": 0.66, "−0.3 to 0 eV": 0.65, "0 to 0.3 eV": 0.5, "0 to 1.5 eV": 0.41}, "shares_at_the_fermi_level_percent": {"Pt 5d": 84, "Sb 5p": 3, "the rest": 12}, "states_at_the_fermi_level_per_eV_per_atom_of_its_element": {"Pt 5d": 0.7, "Sb 5s": 0.016, "Sb 5p": 0.15}}, "structure": {"cell": {"a": 7.973}, "sites": [["Mg", "4a", 0, 0, 0], ["Pt", "24d", 0, 0.25, 0.25], ["Sb", "4b", 0.5, 0.5, 0.5]], "relaxed_in": "r²SCAN", "starting_structure": "a calculated one, made by putting other elements into a structure from the Materials Project or the Crystallography Open Database and relaxing it with the learned potential PET-OMat"}, "ground_state": {"method": "r²SCAN", "program": "our DFT code", "energy_above_hull_meV_per_atom": 42, "magnetic_order": "none"}, "notes_on_the_results": {"notes": ["Within 1.5 eV of the Fermi level the density of states, per eV and atom and averaged over about 0.1 eV, is highest (1.11) at the lower end of that range. Within 1.5 eV of the Fermi level it is lowest (0.27) at +0.50 eV.", "The remaining notes are on the crystal's structure and ground state.", "Another structure of this formula, one from Alexandria in space group P4/mmm, lies 14 meV per atom below the crystal."]}, "run_times": {"this_property": ["Our DFT code, r²SCAN single point with density of states (8 atoms, 8×8×8 k-mesh, 14×14×14 k-mesh for the density of states): 22 s on 4 vCPUs (AMD EPYC)."]}}